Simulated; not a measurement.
{"material": "amorphous SiO₂/largely crystalline HfO₂ with an oxide layer of 50% Gd and 50% Y", "family": "dipole layers between amorphous silica and largely crystalline hafnia", "design": {"dopant": "Y", "codopant": "Gd", "share": 50}, "added_cations_1e14_per_cm2": {"Gd": 3.63, "Y": 3.63}, "method": "Learned potentials made this structure. NEP89 quenched the two films, and PET-MAD relaxed them, and then, with every mass set to 25 u, melted the middle of the stack at 5000 K, held it at 3200 K for 4.5 ps, cooled it to 1400 K in 9 ps and then to 100 K, and relaxed it. r²SCAN in VASP at 420 eV (PAW, Γ point, dipole correction) then relaxed it for up to 12 steps, towards 0.12 eV/Å. Atoms tagged 0 stayed where the potentials put them, and those tagged 2 moved as one body. A threshold shift is the vacuum step of a blank, which is the same stack with a layer of HfO₂, less this stack's. The learned potential is poor for open 4f shells, so it melted Y in place of Gd, and only the DFT relaxation tells the two apart. There Gd is trivalent, with its 4f electrons held in the core, so their levels are left out of the gap. Our DFT code has no PAW file of Eu, Gd or Yb with 4f in the core, so VASP calculated these cells. The undoped ones are our DFT code's.", "check_against_measurements": "This method missed its check: for six elements, differences between mean shifts were 0.32 V off, where 0.25 was allowed and predicting no change gives 0.44. That supports a large change's direction, and not its size. The other quantities are unchecked. Measured with Gd alone, in other stacks: about −0.35 V from a cap of unknown dose, though +0.11 V without the gate's silicon overlayer (Caraveo-Frescas et al., Applied Physics Letters, 2012). Measured with Y alone, in other stacks: −0.14 V for 0.1 nm of its oxide, and −0.22 V for 0.7 nm (Zheng et al., IEEE Transactions on Electron Devices, 2022).", "limits": "There is no silicon channel, gate metal or fixed charge, and the layer was put at the interface by hand. The potentials have no explicit long-range electrostatics. PET-MAD's energies favour large dipoles more than r²SCAN's do, so it probably exaggerates differences between layers. The slab's free faces can set its gap. The melt's height is fixed by an assumed volume for each oxide, which the added thickness mostly repeats.", "note": "This is one small glass. Its step scatters from glass to glass by 0.6 to 1.2 V, depending on the layer, so only the mean of many is a prediction. A state's shares are of its weight inside VASP's PAW spheres, and another division would give other shares.", "zero_of_the_shifts": "The blank only adds HfO₂ to HfO₂, which should shift nothing, yet its vacuum step lies 0.26 ± 0.05 V from that of the stack with no layer, for an unknown cause. So the zero of these shifts is unsure by about that much, and those from the blank were mostly more negative than the measured ones.", "threshold_shift_of_all_cells_V": {"mean": -0.5, "standard_error": 0.072, "cells": 128, "mean_from_the_stack_with_no_layer": -0.236}, "r2SCAN": {"vacuum_step_hafnia_less_silica_eV": -1.968, "slab_gap_eV": 3.642, "highest_filled_state_shares": {"O": 0.97, "Si": 0.01, "Hf": 0.0, "Gd": 0.01, "Y": 0.0}, "lowest_empty_state_shares": {"O": 0.18, "Si": 0.0, "Hf": 0.15, "Gd": 0.26, "Y": 0.41}, "threshold_shift_V": 0.739, "largest_force_left_eV_per_angstrom": 0.592, "dopants": {"Gd": {"effective_coordination_number": 6.08, "oxygen_bond_angstrom": 2.316, "share_of_its_oxygens_on_Si": 0.46, "share_of_its_oxygens_on_Hf": 0.58}, "Y": {"effective_coordination_number": 4.38, "oxygen_bond_angstrom": 2.213, "share_of_its_oxygens_on_Si": 0.6, "share_of_its_oxygens_on_Hf": 0.33}}, "Si_O_Si_bridges": 40, "oxygens_on_one_Si": 16, "O_O_bonds": 0}, "structure_from_the_learned_potentials": {"cell_angstrom": [10.5, 10.5, 29.0], "elements": "O Si O O Si Si O O O O O Si O Si O Si O O Si O O O O Si Si O Si O Si O Si O O O Si Si O O Si O O O Si O Si O Si Si Si O O O Si Si O O O Si O O O O O O O Si O O O O O O O O O Hf Hf O O O O O O O O Hf O O O O O O O Hf O O O O O O Hf Hf O O O O Hf O Hf Hf O O O Hf Hf O O O O Hf O O O Hf O Hf O O O Hf Hf Hf O Hf O Hf O Hf Hf Hf Hf O O Hf O Gd O O Gd Gd O Y O O O O O Y O O Gd Y O Y", "tags": "10000011001001100010110110111100101010111001000100110000111000100000101021221112222212211222121221111221111112211112122111212222222222111122111111111111111111111111", "positions_angstrom": [[8.411, 9.18, 9.536], [5.124, 1.172, 6.138], [5.323, 3.706, 8.476], [8.865, 1.651, 5.84], [7.66, 2.62, 6.359], [10.136, 1.412, 6.81], [7.7, 3.541, 12.002], [3.552, 1.19, 9.945], [8.237, 4.099, 6.107], [4.528, 6.225, 8.482], [4.271, 10.276, 12.399], [8.641, 9.618, 7.967], [7.549, 8.554, 5.116], [6.074, 5.751, 15.149], [3.147, 2.693, 11.983], [0.167, 6.698, 8.502], [8.772, 8.165, 7.265], [3.753, 8.69, 8.942], [3.045, 10.165, 9.406], [9.89, 0.076, 7.689], [9.81, 4.388, 10.024], [4.658, 4.932, 15.277], [0.75, 8.021, 7.705], [9.516, 5.812, 10.795], [2.754, 9.635, 12.41], [2.434, 0.303, 8.001], [7.552, 8.045, 10.413], [8.081, 6.488, 10.423], [2.775, 2.588, 10.401], [3.225, 4.006, 9.717], [5.025, 7.752, 8.526], [9.002, 6.321, 5.297], [6.348, 2.035, 10.24], [10.246, 2.674, 7.839], [7.598, 3.818, 13.608], [6.013, 2.256, 8.672], [3.148, 8.208, 13.178], [3.163, 4.462, 7.078], [10.205, 2.9, 9.513], [7.236, 9.161, 16.384], [7.391, 1.006, 12.272], [3.552, 1.296, 5.757], [1.809, 5.321, 6.776], [1.643, 10.494, 13.271], [9.44, 5.14, 6.325], [1.423, 5.681, 8.329], [2.34, 0.419, 6.391], [7.251, 0.141, 15.657], [8.935, 7.883, 5.657], [7.305, 10.165, 7.243], [2.312, 9.631, 10.797], [7.137, 5.385, 13.913], [4.047, 4.688, 8.47], [1.264, 8.144, 6.156], [5.156, 1.198, 7.775], [0.493, 4.634, 6.056], [6.118, 7.963, 9.657], [7.747, 2.076, 11.176], [9.073, 1.962, 10.247], [9.471, 5.82, 7.803], [0.996, 1.225, 5.986], [10.416, 8.448, 5.252], [9.834, 5.721, 12.355], [2.024, 6.709, 5.91], [6.22, 2.295, 5.647], [6.49, 9.203, 6.195], [7.465, 2.416, 7.963], [5.609, 8.139, 7.05], [10.488, 6.929, 10.069], [2.268, 9.375, 5.869], [1.16, 2.462, 10.12], [5.518, 10.246, 5.46], [4.482, 4.995, 23.834], [2.796, 6.783, 17.172], [6.966, 10.244, 22.067], [8.441, 3.244, 23.454], [9.68, 6.617, 19.754], [5.55, 8.489, 20.216], [0.822, 1.892, 15.571], [1.716, 3.241, 22.068], [4.484, 8.493, 23.831], [6.963, 3.245, 22.071], [9.689, 3.252, 21.866], [4.484, 1.494, 23.831], [3.172, 2.932, 17.821], [5.851, 4.995, 22.361], [4.442, 10.246, 21.874], [5.828, 3.346, 18.308], [5.471, 6.821, 18.208], [1.716, 6.74, 22.07], [2.042, 1.489, 23.881], [9.736, 1.496, 23.82], [5.631, 1.574, 20.226], [0.603, 4.991, 22.353], [0.35, 10.316, 18.042], [7.296, 8.495, 23.882], [2.041, 4.988, 23.883], [0.502, 1.459, 20.169], [2.972, 8.32, 19.602], [3.13, 1.467, 19.952], [1.821, 1.411, 18.432], [0.606, 8.49, 22.351], [4.438, 6.746, 21.876], [5.63, 5.059, 20.214], [8.447, 1.564, 20.109], [7.985, 9.986, 18.864], [9.67, 2.863, 16.289], [3.158, 5.009, 19.574], [6.663, 8.583, 18.198], [0.606, 1.49, 22.35], [7.297, 1.493, 23.881], [0.448, 2.944, 18.104], [8.434, 2.757, 17.896], [6.96, 1.381, 18.698], [4.276, 3.248, 19.678], [2.042, 8.492, 23.882], [7.988, 7.13, 18.772], [6.965, 6.744, 22.072], [1.719, 10.241, 22.065], [1.707, 8.438, 17.771], [8.814, 0.64, 15.429], [1.3, 8.525, 15.797], [9.735, 4.996, 23.827], [9.602, 3.173, 19.685], [9.736, 8.492, 23.822], [8.442, 6.742, 23.455], [4.436, 3.249, 21.876], [9.689, 6.745, 21.866], [7.294, 4.994, 23.884], [3.187, 3.24, 23.46], [8.442, 10.242, 23.452], [5.854, 1.493, 22.36], [9.692, 10.244, 21.866], [3.189, 10.24, 23.457], [10.484, 8.51, 20.239], [6.831, 5.255, 18.492], [5.51, 10.283, 18.352], [4.211, 6.735, 19.782], [3.188, 6.74, 23.46], [5.854, 8.494, 22.359], [4.123, 10.108, 19.733], [0.421, 6.904, 18.239], [0.388, 4.929, 20.124], [9.716, 10.336, 19.754], [8.424, 4.836, 19.64], [5.296, 1.594, 12.886], [6.453, 2.936, 14.311], [6.235, 10.489, 14.401], [0.372, 10.337, 15.032], [5.052, 2.891, 16.137], [1.769, 5.085, 14.369], [5.678, 8.759, 13.235], [2.873, 10.231, 17.981], [9.054, 3.626, 14.376], [6.958, 5.362, 16.471], [10.318, 4.718, 16.413], [6.606, 1.305, 16.63], [2.119, 2.835, 13.887], [3.848, 2.04, 14.63], [7.282, 8.452, 11.93], [1.579, 4.98, 17.956], [3.138, 6.758, 14.97], [5.468, 7.232, 14.84], [10.172, 5.613, 14.406]]}, "structure_after_r2SCAN": {"cell_angstrom": [10.5, 10.5, 29.0], "elements": "O Si O O Si Si O O O O O Si O Si O Si O O Si O O O O Si Si O Si O Si O Si O O O Si Si O O Si O O O Si O Si O Si Si Si O O O Si Si O O O Si O O O O O O O Si O O O O O O O O O Hf Hf O O O O O O O O Hf O O O O O O O Hf O O O O O O Hf Hf O O O O Hf O Hf Hf O O O Hf Hf O O O O Hf O O O Hf O Hf O O O Hf Hf Hf O Hf O Hf O Hf Hf Hf Hf O O Hf O Gd O O Gd Gd O Y O O O O O Y O O Gd Y O Y", "tags": "10000011001001100010110110111100101010111001000100110000111000100000101021221112222212211222121221111221111112211112122111212222222222111122111111111111111111111111", "positions_angstrom": [[8.413, 9.167, 9.527], [5.124, 1.172, 6.138], [5.323, 3.706, 8.476], [8.865, 1.651, 5.84], [7.66, 2.62, 6.359], [10.136, 1.412, 6.81], [7.623, 3.611, 11.638], [3.515, 1.129, 10.016], [8.237, 4.099, 6.107], [4.528, 6.225, 8.482], [4.134, 9.88, 12.087], [8.641, 9.618, 7.967], [7.549, 8.554, 5.116], [5.552, 5.451, 14.661], [3.038, 2.736, 11.941], [0.167, 6.698, 8.502], [8.772, 8.165, 7.265], [3.753, 8.69, 8.942], [2.98, 10.121, 9.377], [9.89, 0.076, 7.689], [9.852, 4.364, 10.042], [4.11, 4.652, 14.535], [0.75, 8.021, 7.705], [9.508, 5.789, 10.791], [2.576, 9.32, 12.161], [2.434, 0.303, 8.001], [7.578, 8.014, 10.382], [8.083, 6.452, 10.347], [2.717, 2.564, 10.367], [3.206, 3.969, 9.681], [5.025, 7.752, 8.526], [9.002, 6.321, 5.297], [6.278, 1.887, 10.207], [10.246, 2.674, 7.839], [7.341, 3.804, 13.22], [6.013, 2.256, 8.672], [2.915, 7.85, 12.843], [3.163, 4.462, 7.078], [10.191, 2.878, 9.489], [7.176, 8.898, 15.848], [7.434, 1.042, 12.227], [3.552, 1.296, 5.757], [1.809, 5.321, 6.776], [1.536, 10.119, 13.097], [9.44, 5.14, 6.325], [1.423, 5.681, 8.329], [2.34, 0.419, 6.391], [7.125, -0.106, 15.152], [8.935, 7.883, 5.657], [7.305, 10.165, 7.243], [2.072, 9.527, 10.594], [6.722, 5.336, 13.477], [4.047, 4.688, 8.47], [1.264, 8.144, 6.156], [5.156, 1.198, 7.775], [0.493, 4.634, 6.056], [6.098, 7.96, 9.69], [7.728, 2.044, 11.068], [9.049, 1.914, 10.149], [9.471, 5.82, 7.803], [0.996, 1.225, 5.986], [10.416, 8.448, 5.252], [9.764, 5.739, 12.371], [2.024, 6.709, 5.91], [6.22, 2.295, 5.647], [6.49, 9.203, 6.195], [7.465, 2.416, 7.963], [5.609, 8.139, 7.05], [10.49, 6.911, 10.074], [2.268, 9.375, 5.869], [1.134, 2.402, 10.062], [5.518, 10.246, 5.46], [4.208, 4.719, 23.182], [2.692, 6.686, 17.137], [6.692, 9.968, 21.414], [8.167, 2.969, 22.801], [9.393, 6.296, 19.109], [5.289, 8.217, 19.56], [0.629, 1.824, 15.124], [1.443, 2.965, 21.416], [4.21, 8.217, 23.179], [6.69, 2.97, 21.419], [9.415, 2.977, 21.214], [4.211, 1.218, 23.179], [2.905, 2.715, 17.232], [5.578, 4.719, 21.709], [4.168, 9.97, 21.222], [5.606, 2.992, 17.91], [5.268, 6.541, 17.594], [1.443, 6.465, 21.418], [1.768, 1.213, 23.229], [9.462, 1.22, 23.168], [5.32, 1.168, 19.638], [0.329, 4.716, 21.701], [0.069, 10.111, 17.4], [7.022, 8.22, 23.23], [1.767, 4.713, 23.231], [0.239, 1.191, 19.554], [2.677, 8.184, 19.242], [2.853, 1.257, 19.361], [1.584, 1.206, 17.837], [0.332, 8.214, 21.698], [4.164, 6.471, 21.223], [5.325, 4.842, 19.589], [8.201, 1.273, 19.545], [7.704, 9.654, 18.377], [9.327, 2.592, 15.787], [2.871, 4.716, 19.006], [6.407, 8.294, 17.603], [0.333, 1.215, 21.698], [7.023, 1.218, 23.229], [0.166, 2.657, 17.535], [8.134, 2.468, 17.398], [6.708, 1.054, 18.182], [3.966, 3.009, 19.111], [1.768, 8.216, 23.229], [7.741, 6.786, 18.078], [6.692, 6.468, 21.419], [1.445, 9.966, 21.413], [1.348, 8.224, 17.567], [8.654, 0.53, 15.012], [1.108, 8.17, 15.502], [9.461, 4.721, 23.175], [9.325, 2.915, 19.086], [9.463, 8.217, 23.17], [8.168, 6.467, 22.802], [4.163, 2.974, 21.224], [9.415, 6.469, 21.214], [7.021, 4.718, 23.232], [2.913, 2.964, 22.808], [8.169, 9.967, 22.799], [5.58, 1.218, 21.707], [9.418, 9.969, 21.214], [2.915, 9.964, 22.805], [10.342, 8.255, 19.495], [6.549, 4.971, 17.978], [5.251, 9.977, 17.691], [3.851, 6.505, 19.035], [2.915, 6.464, 22.808], [5.581, 8.219, 21.707], [3.898, 9.899, 19.132], [0.098, 6.615, 17.593], [0.101, 4.658, 19.499], [9.453, 10.097, 19.14], [8.13, 4.563, 19.142], [5.104, 1.307, 12.516], [6.193, 2.859, 13.821], [6.058, 10.208, 13.952], [0.24, 10.131, 14.765], [5.004, 2.697, 15.731], [1.377, 5.064, 14.834], [5.503, 8.392, 12.941], [2.579, 9.987, 17.467], [8.728, 3.63, 14.079], [6.295, 4.724, 15.951], [9.614, 4.513, 16.275], [6.449, 1.026, 16.13], [2.22, 3.011, 13.907], [3.722, 1.689, 14.375], [7.339, 8.397, 11.911], [1.296, 4.714, 17.27], [2.795, 6.796, 14.778], [5.101, 7.007, 14.665], [9.811, 5.673, 14.483]]}, "run_times": ["melt and quench of 2 cells with the learned potential PET-MAD, 64 runs (164 atoms): 1,919 to 4,267 s each on 4 vCPUs (AMD EPYC, Intel Xeon).", "r²SCAN relaxation in VASP, 128 runs (164 atoms): 941 to 3,904 s each on 16 vCPUs (AMD EPYC, Intel Xeon).", "HSE06 single point in VASP, 4 runs (164 atoms): 1,253 to 2,311 s each on 16 vCPUs (AMD EPYC, Intel Xeon)."]}